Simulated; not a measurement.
{"formula": "NaCd2AlO4", "space_group": "I-42m", "property": "refractive index and optical absorption", "method": {"name": "r²SCAN by independent particles, moved to HSE06's gap, without excitons, local fields, phonons or spin–orbit coupling", "program": "dft", "known_error": "In our tests on 54 crystals with direct gaps over 1.2 eV, it missed the refractive index measured below the gap by 3% on average, while Abbe numbers were about a quarter too high, and absorption near the edge was often only half the measured."}, "notes": ["The onsets share the error of HSE06's gap. In our tests on 31 oxides and halides of Zn, Cd, Ga, In, Ge, Sn or Sb, HSE06's gap was nearly always narrower than the measured one, by 0.55 eV on average.", "The remaining notes are on the crystal's structure and ground state.", "The gap of an oxide of Zn, Cd, In or tetravalent Sn in r²SCAN is often half the real one."], "structure": {"cell": {"a": 5.14, "c": 8.516}, "sites": [["Na", "2a", 0, 0, 0], ["Cd", "4d", 0, 0.5, 0.25], ["Al", "2b", 0, 0, 0.5], ["O", "8i", 0.2054, 0.2054, 0.3879]], "relaxed_in": "r²SCAN", "starting_structure": "a calculated one from the Alexandria database"}, "values": {"refractive_index_at_long_wavelengths": 1.82, "electronic_permittivity": 3.31, "refractive_index_at_589_nm": 1.88, "birefringence_at_long_wavelengths": 0.003, "birefringence_at_589_nm": 0.006, "abbe_number": 15, "onset_of_direct_absorption_at_1_per_μm_eV": 3.15, "onset_above_band_gap_eV": 0.35, "onset_of_direct_absorption_at_10_per_μm_eV": 3.72, "direct_absorption_at_589_nm_per_μm": 0, "efficiency_of_an_ideal_solar_cell_0.5_μm_thick_by_direct_absorption_percent": 2.7}, "ground_state": {"method": "r²SCAN", "program": "dft", "energy_above_hull_meV_per_atom": 65, "magnetic_order": "none"}, "notes_on_the_results": {"notes": ["Every transition is moved up by 1.03 eV, which makes the least direct gap 3.14 eV, as in HSE06. The band gap in HSE06 is 2.79 eV, and without phonons nothing is absorbed between the two.", "The transition across r²SCAN's least direct gap, at Γ, is allowed: its Kane energy 2|p|²/m is 5.16 eV, as a mean over polarisations (5.1 across c and 5.3 along c). That is summed over the 3 transitions within about 0.03 eV of the lowest.", "The polarisations' onsets lie close together: their spread, from where one reaches 1 per μm to where all do, is 0.01 eV.", "Up to 10 eV, the mean ε₂, smoothed by 0.1 eV, has a peak of 2.0 at 6.7 eV.", "Sunlight (AM1.5G) offers 3.1 mA/cm² above the band gap of 2.79 eV, of which a film 500 nm thick on a mirror, with no reflection at its front, absorbs 1.2 by direct transitions. With only the radiative loss of a perfect absorber with that gap, a film's efficiency would be 2.7%. With so indirect a gap a real film also absorbs with a phonon's help, as silicon does, and could be far more efficient."]}, "run_times": {"this_property": ["HSE06 single point with band energies (8 atoms, 75 k-points, bands at 4 k-points): 12 s on 16 vCPUs (Intel Xeon).", "r²SCAN single point with independent-particle optics (8 atoms, 144 k-points, 36-point k-mesh for the optics, 63 bands, k·p interpolation between the k-points): 34 s on 4 vCPUs (Intel Xeon).", "r²SCAN single point with independent-particle optics (8 atoms, 144 k-points, 1 k-point for the optics, 13 empty bands): 11 s on 4 vCPUs (Intel Xeon).", "Together these used 6.2 vCPU-minutes."]}}